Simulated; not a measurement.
{"formula": "CaLaMnFeO6", "space_group": "Pc", "property": "band gap and magnetic moments under pressure", "method": {"name": "r²SCAN+U (U = 1.7 eV on Mn and 2.5 eV on Fe), from cells of slightly less and more volume with the shape and atoms relaxed, at 0 K", "program": "dft", "known_error": "In our tests of r²SCAN on nine mostly stiff crystals without moments, the gap's dE/d ln V was on average 1.0 eV from the measured one and its dE/dP 7 meV per GPa, though a soft crystal's error per GPa can be many times that, and those tests say nothing of a magnet's slopes."}, "notes": ["The remaining notes are on the crystal's structure and ground state.", "In our tests on oxides, the gap in r²SCAN with a U missed measured ones by 0.5 eV on average, and was about as often too wide as too narrow.", "r²SCAN+U can choose the wrong magnetic order, or give one to a crystal that really has none."], "caution": "Some of these results are doubtful; see the notes after them.", "structure": {"cell": {"a": 5.427, "b": 5.438, "c": 9.385, "beta": 125.24}, "sites": [["Ca", "2a", 0, 0.2145, 0], ["La", "2a", 0.4877, 0.273, 0.4997], ["Mn", "2a", 0.2423, 0.2502, 0.7503], ["Fe", "2a", 0.7414, 0.2509, 0.2491], ["O", "2a", 0.0023, 0.4616, 0.7877], ["O", "2a", 0.0575, 0.0228, 0.2826], ["O", "2a", 0.4146, 0.472, 0.2118], ["O", "2a", 0.4812, 0.0319, 0.7174], ["O", "2a", 0.5588, 0.2595, 0.9944], ["O", "2a", 0.9363, 0.2359, 0.5051]], "relaxed_in": "r²SCAN+U (U = 1.7 eV on Mn and 2.5 eV on Fe)", "starting_structure": "a calculated one from the Materials Project"}, "values": {"gap_slope_with_pressure_meV_per_GPa": null, "gap_slope_with_log_volume_eV": null, "least_direct_gap_slope_with_log_volume_eV": -2.89, "log_moment_slope_with_log_volume": 0.12, "hydrostatic_bulk_modulus_GPa": 186}, "ground_state": {"method": "r²SCAN+U", "program": "dft", "energy_above_hull_meV_per_atom": 0, "band_gap_eV": 1.83, "magnetic_order": "ferromagnetic"}, "notes_on_the_results": {"notes": ["With 2% less and more volume (steps of 0.02 in ln V), and the shape and atoms relaxed, in the same magnetic order, the pressure changes by +3.89 and −3.54 GPa, which is a bulk modulus of 186 GPa. Each 1% of volume changes a by 0.28%, b by 0.38% and c by 0.32%, and the angles too.", "The r²SCAN+U gap changes by −39 meV when squeezed and by −62 meV when stretched. Those make no single slope. The squeezed side alone gives a dE/d ln V of 1.95 eV and the stretched side −3.10, and neither counts as a result.", "The least direct gap changes by +56 meV when squeezed and by −60 meV when stretched, so its dE/d ln V is −2.89 eV and its dE/dP is 15.5 meV per GPa.", "The integral of the spin density's size, which is 0.82 μB per atom, changes by −0.22% when squeezed and by +0.25% when stretched, so d ln m/d ln V is 0.12. The net moment doesn't change.", "The remaining notes are on the crystal's structure and ground state.", "The gap depends on the magnetic order: on the k-points of the final runs in r²SCAN+U, an order with opposed spins at +18.5 meV per Mn or Fe atom has a gap about 0.4 eV wider than the given order's."]}, "run_times": {"this_property": ["r²SCAN+U relaxation in a fixed cell, 7 runs (20 atoms, 200 k-points, spin-polarised): from 50 s (2 steps) to 98 s (4 steps) on 16 vCPUs (AMD EPYC), summing to 9.4 min.", "r²SCAN+U single point with band energies, 3 runs (20 atoms, 200 k-points, spin-polarised): from 52 s to 53 s (both of those: bands at 68 k-points) on 16 vCPUs (AMD EPYC), summing to 2.6 min.", "Together these used 3.2 vCPU-hours."]}}